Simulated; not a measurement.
{"material": "amorphous AlGaO₃ on 4H-SiC", "family": "amorphous insulators on GaN and silicon carbide", "design": {"channel": "4H-SiC", "host": "Al", "guest": "Ga", "share": 0.5, "nitrogen": 0}, "what": "one cell of amorphous AlGaO₃", "formula": "Al25Ga25O75", "method": "Quenched from the melt with the learned potential PET-MAD, which also gave the vibrations, and relaxed with its cell in r²SCAN (our DFT code). The gap with vibrations is from one snapshot, so its difference from the gap at rest is noisy. A gap is at Γ. It passes over one filled level for every 20 anions, and up to as many empty ones that are spread over fewer than ten atoms. The optical permittivity is from r²SCAN in VASP.", "check_against_measurements": {"summary": "Barriers for holes were compared with 18 photoemission values from three groups, mostly of simple oxides on GaN. A change of insulator within one group's values was 0.63 eV off, against 1.03 eV for predicting no change, but among the metal oxides alone it was hardly better than predicting no change. Barriers for electrons failed the same check (1.6 eV off, no better than no change), and oxynitrides, the interface's own dipole and the other properties are unchecked.", "properties": {"barrier for holes": {"bar": "missed, with an error in a change of 0.63 eV, where 0.5 was allowed and predicting no change gives 1.03", "least_change_taken_as_resolved": "0.65 eV"}}, "failed": {"barrier for electrons": "an error in a change of 1.63 eV, against a bar of 0.50 and 1.60 for predicting no change"}}, "known_limit": "Against 12 measured cases on GaN and SiC, ten of this method's conduction edges were within about 0.8 eV, as often high as low. MgO's was about 3 eV too low, and that of an oxide of Al and Ti 1.5 eV too high. So a change in the barrier for electrons between insulators was no better than predicting none.", "caveats": ["By our own rule, a cell is partly crystallised if its cations' strongest Bragg peak is over half a perfect crystal's. Glassy ones have 0.15 to 0.4 of it, and some lie between.", "The hybrid's gaps of these glasses can miss those of real films by about 2 eV either way. Silica's is 9.9 eV against a measured 8.9 (Afanas'ev and Stesmans, 2000), and MgO's barriers on GaN are 2.3 eV for holes and 0.1 for electrons, against a measured 1.2 and 2.8 (Supardan and colleagues, 2019)."], "quench_ps": 14.4, "partly_crystallised": false, "density_g_cm3": 3.98, "optical_permittivity_zz": 2.988, "gap_ev": {"r2scan": 3.43, "hse06": 4.561, "dielectric_dependent_pbe0": 6.157, "dielectric_dependent_pbe0_with_vibrations": 5.914}, "cations": {"Al": {"anions_around": 4.52, "median_bond_angstrom": 1.805}, "Ga": {"anions_around": 4.44, "median_bond_angstrom": 1.869}}, "largest_force_left_ev_angstrom": 0.037, "structure_from_learned_potential": {"lattice_angstrom": [[11.478, 0.0, 0.0], [0.0, 11.478, 0.0], [0.0, 0.0, 11.478]], "sites_fractional": [["O", 0.7415, 0.7385, 0.7062], ["O", 0.547, 0.9939, 0.3052], ["Ga", 0.6638, 0.44, 0.2196], ["O", 0.6742, 0.1563, 0.9343], ["Ga", 0.865, 0.0651, 0.3656], ["O", 0.8771, 0.3347, 0.6305], ["O", 0.8233, 0.6938, 0.4814], ["Al", 0.8108, 0.2017, 0.8747], ["Al", 0.4972, 0.8671, 0.6076], ["O", 0.1144, 0.4104, 0.7083], ["O", 0.9252, 0.1305, 0.4907], ["O", 0.5394, 0.6985, 0.6589], ["Ga", 0.2533, 0.4542, 0.6263], ["Al", 0.4079, 0.6453, 0.6004], ["O", 0.6982, 0.3863, 0.0706], ["Al", 0.5183, 0.3498, 0.74], ["O", 0.349, 0.5887, 0.1243], ["Ga", 0.7555, 0.6612, 0.1303], ["O", 0.6966, 0.1733, 0.5539], ["Al", 0.0496, 0.8448, 0.6247], ["O", 0.7008, 0.7738, 0.236], ["O", 0.9947, 0.4683, 0.931], ["O", 0.5515, 0.188, 0.137], ["Al", 0.471, 0.6893, 0.1322], ["O", 0.8029, 0.3547, 0.86], ["O", 0.8033, 0.9155, 0.3766], ["Al", 0.4054, 0.8365, 0.9092], ["O", 0.8289, 0.1178, 0.7417], ["O", 0.3249, 0.1675, 0.3388], ["O", 0.6024, 0.6036, 0.0923], ["O", 0.1506, 0.8716, 0.1661], ["Al", 0.7876, 0.5484, 0.4211], ["Ga", 0.3439, 0.7672, 0.3741], ["O", 0.9486, 0.7594, 0.2699], ["O", 0.2984, 0.3149, 0.1427], ["O", 0.3198, 0.9168, 0.3197], ["Al", 0.9772, 0.6111, 0.9845], ["Ga", 0.2819, 0.9731, 0.7529], ["O", 0.916, 0.2262, 0.9831], ["O", 0.7029, 0.3934, 0.3763], ["Al", 0.3172, 0.3403, 0.9888], ["O", 0.4655, 0.4107, 0.0487], ["Ga", 0.7839, 0.9548, 0.7291], ["Ga", 0.8225, 0.8853, 0.2032], ["O", 0.503, 0.296, 0.4406], ["O", 0.8422, 0.7899, 0.0717], ["Ga", 0.5996, 0.8378, 0.3364], ["O", 0.0304, 0.8539, 0.4798], ["Ga", 0.4093, 0.0331, 0.3829], ["O", 0.2518, 0.4775, 0.9382], ["Al", 0.631, 0.0877, 0.2126], ["O", 0.3622, 0.3777, 0.7377], ["Al", 0.3881, 0.444, 0.1879], ["Ga", 0.6594, 0.2487, 0.4198], ["O", 0.5091, 0.9669, 0.9525], ["O", 0.8766, 0.5442, 0.6747], ["O", 0.9189, 0.8766, 0.6994], ["O", 0.6063, 0.8259, 0.4939], ["O", 0.059, 0.6949, 0.6822], ["O", 0.7302, 0.1531, 0.3121], ["O", 0.6476, 0.5799, 0.4793], ["Ga", 0.9423, 0.4637, 0.2655], ["Al", 0.8606, 0.3977, 0.0059], ["O", 0.291, 0.9577, 0.914], ["O", 0.9966, 0.9635, 0.9829], ["O", 0.952, 0.3583, 0.1454], ["Al", 0.9085, 0.8026, 0.4117], ["Ga", 0.093, 0.7166, 0.2166], ["O", 0.6241, 0.4122, 0.6508], ["O", 0.2349, 0.1126, 0.7091], ["O", 0.3278, 0.0528, 0.1294], ["Ga", 0.3278, 0.2278, 0.6757], ["Ga", 0.1212, 0.4043, 0.8641], ["O", 0.4085, 0.518, 0.5191], ["Al", 0.5602, 0.2587, 0.0007], ["Al", 0.2638, 0.1761, 0.1939], ["Al", 0.2498, 0.6185, 0.0034], ["O", 0.6772, 0.5522, 0.8574], ["O", 0.9193, 0.4676, 0.429], ["O", 0.4563, 0.0145, 0.5358], ["O", 0.1353, 0.4968, 0.5148], ["Ga", 0.6613, 0.9995, 0.9742], ["O", 0.5164, 0.7299, 0.9162], ["O", 0.3023, 0.425, 0.3279], ["Al", 0.8993, 0.8568, 0.9467], ["Ga", 0.7619, 0.4407, 0.7313], ["O", 0.5166, 0.4693, 0.2755], ["Al", 0.0421, 0.2519, 0.0632], ["Ga", 0.0517, 0.9944, 0.1247], ["O", 0.2692, 0.7223, 0.8892], ["O", 0.3809, 0.7777, 0.5265], ["O", 0.2178, 0.6853, 0.3299], ["Ga", 0.5417, 0.4638, 0.4467], ["O", 0.4148, 0.8797, 0.7425], ["O", 0.7899, 0.5479, 0.2594], ["O", 0.1599, 0.2809, 0.9619], ["O", 0.076, 0.5445, 0.2537], ["O", 0.1829, 0.864, 0.6965], ["O", 0.631, 0.9596, 0.6786], ["O", 0.286, 0.6105, 0.6826], ["O", 0.1065, 0.6558, 0.0583], ["Al", 0.3499, 0.3036, 0.4127], ["Al", 0.1993, 0.7171, 0.7499], ["Al", 0.5986, 0.4827, 0.9765], ["O", 0.9287, 0.013, 0.2246], ["Ga", 0.5734, 0.0957, 0.6205], ["O", 0.5722, 0.3587, 0.8798], ["O", 0.4769, 0.7355, 0.2849], ["O", 0.4071, 0.2179, 0.945], ["O", 0.2763, 0.3036, 0.5431], ["O", 0.7693, 0.9189, 0.8861], ["O", 0.1148, 0.1479, 0.1547], ["O", 0.3863, 0.8116, 0.0804], ["Al", 0.6819, 0.7086, 0.5609], ["Al", 0.8474, 0.1905, 0.6033], ["O", 0.7091, 0.9896, 0.1268], ["O", 0.9402, 0.7203, 0.8831], ["Al", 0.2992, 0.9058, 0.1642], ["Ga", 0.3872, 0.0669, 0.9789], ["Ga", 0.9009, 0.6954, 0.7275], ["Ga", 0.6177, 0.6888, 0.8056], ["Ga", 0.9891, 0.4493, 0.59], ["Ga", 0.1848, 0.5294, 0.3692], ["O", 0.8506, 0.5567, 0.0499], ["O", 0.489, 0.2008, 0.6991]]}, "structure_after_r2scan": {"lattice_angstrom": [[11.257, 0.197, -0.115], [0.197, 11.547, -0.087], [-0.115, -0.087, 11.618]], "sites_fractional": [["O", 0.7418, 0.7309, 0.7026], ["O", 0.55, 0.9968, 0.3042], ["Ga", 0.6651, 0.4384, 0.2156], ["O", 0.6752, 0.1568, 0.9362], ["Ga", 0.8662, 0.0548, 0.3724], ["O", 0.8815, 0.3294, 0.6272], ["O", 0.8201, 0.6871, 0.4751], ["Al", 0.8107, 0.2008, 0.8762], ["Al", 0.495, 0.8711, 0.6084], ["O", 0.116, 0.4104, 0.7061], ["O", 0.9291, 0.1142, 0.4995], ["O", 0.5385, 0.6989, 0.6541], ["Ga", 0.2547, 0.46, 0.6275], ["Al", 0.4024, 0.6524, 0.5991], ["O", 0.6991, 0.3857, 0.0674], ["Al", 0.5196, 0.35, 0.7405], ["O", 0.3451, 0.5906, 0.1281], ["Ga", 0.7521, 0.6607, 0.1289], ["O", 0.698, 0.1741, 0.5526], ["Al", 0.0463, 0.8422, 0.6252], ["O", 0.6967, 0.7778, 0.2261], ["O", 0.9911, 0.4699, 0.9268], ["O", 0.5561, 0.1934, 0.1389], ["Al", 0.4693, 0.6869, 0.1445], ["O", 0.8037, 0.3518, 0.8577], ["O", 0.7956, 0.9095, 0.3752], ["Al", 0.4081, 0.8383, 0.9129], ["O", 0.8287, 0.1179, 0.7441], ["O", 0.3257, 0.1705, 0.3363], ["O", 0.598, 0.6019, 0.0914], ["O", 0.1532, 0.8693, 0.1648], ["Al", 0.7862, 0.5399, 0.4174], ["Ga", 0.3447, 0.773, 0.3769], ["O", 0.9474, 0.7595, 0.2695], ["O", 0.2955, 0.3155, 0.1423], ["O", 0.32, 0.9203, 0.3184], ["Al", 0.972, 0.611, 0.9858], ["Ga", 0.2773, 0.9773, 0.7554], ["O", 0.9175, 0.2261, 0.9841], ["O", 0.709, 0.3902, 0.3682], ["Al", 0.3165, 0.3403, 0.9908], ["O", 0.4629, 0.4091, 0.0518], ["Ga", 0.7826, 0.9581, 0.7322], ["Ga", 0.8269, 0.8802, 0.2012], ["O", 0.5046, 0.3044, 0.4368], ["O", 0.8452, 0.7836, 0.069], ["Ga", 0.6094, 0.8432, 0.3397], ["O", 0.0264, 0.8466, 0.4816], ["Ga", 0.4102, 0.0348, 0.3809], ["O", 0.2505, 0.478, 0.9383], ["Al", 0.6337, 0.0889, 0.2141], ["O", 0.3617, 0.381, 0.7341], ["Al", 0.3841, 0.4444, 0.1884], ["Ga", 0.6644, 0.2525, 0.4203], ["O", 0.5106, 0.9658, 0.9563], ["O", 0.8785, 0.5396, 0.6731], ["O", 0.9145, 0.874, 0.6977], ["O", 0.6032, 0.8236, 0.4944], ["O", 0.0604, 0.6948, 0.683], ["O", 0.7331, 0.1491, 0.3171], ["O", 0.6464, 0.5726, 0.4802], ["Ga", 0.9467, 0.4641, 0.2635], ["Al", 0.8612, 0.3979, 0.0028], ["O", 0.289, 0.959, 0.9149], ["O", 0.9907, 0.9612, 0.9885], ["O", 0.959, 0.3629, 0.1409], ["Al", 0.9049, 0.7947, 0.4114], ["Ga", 0.0953, 0.7168, 0.2163], ["O", 0.6242, 0.41, 0.6542], ["O", 0.2334, 0.1203, 0.7172], ["O", 0.3322, 0.0518, 0.1298], ["Ga", 0.3252, 0.2303, 0.6745], ["Ga", 0.1204, 0.4049, 0.8606], ["O", 0.3994, 0.5287, 0.5122], ["Al", 0.5608, 0.2619, 0.0034], ["Al", 0.2669, 0.1773, 0.1922], ["Al", 0.2483, 0.6188, 0.0038], ["O", 0.6773, 0.5486, 0.8567], ["O", 0.9235, 0.4601, 0.426], ["O", 0.4535, 0.0187, 0.5334], ["O", 0.136, 0.503, 0.5166], ["Ga", 0.6638, 0.0021, 0.9765], ["O", 0.5187, 0.7294, 0.9077], ["O", 0.302, 0.4248, 0.3272], ["Al", 0.8988, 0.8527, 0.9481], ["Ga", 0.7656, 0.438, 0.7299], ["O", 0.5161, 0.4757, 0.2723], ["Al", 0.0467, 0.2537, 0.0606], ["Ga", 0.0507, 0.9957, 0.1272], ["O", 0.2666, 0.7233, 0.8952], ["O", 0.3729, 0.7859, 0.5296], ["O", 0.2198, 0.6884, 0.3325], ["Ga", 0.5321, 0.47, 0.4384], ["O", 0.4145, 0.8843, 0.7423], ["O", 0.7889, 0.5474, 0.258], ["O", 0.1609, 0.2823, 0.9589], ["O", 0.0768, 0.5488, 0.2583], ["O", 0.1775, 0.8666, 0.7037], ["O", 0.63, 0.9619, 0.6749], ["O", 0.2891, 0.6145, 0.6874], ["O", 0.1032, 0.6541, 0.0604], ["Al", 0.3479, 0.3039, 0.4125], ["Al", 0.1994, 0.7207, 0.7562], ["Al", 0.5966, 0.4843, 0.9738], ["O", 0.9335, 0.005, 0.234], ["Ga", 0.5742, 0.0981, 0.6145], ["O", 0.5668, 0.3597, 0.882], ["O", 0.4804, 0.7369, 0.2923], ["O", 0.4079, 0.2169, 0.9468], ["O", 0.2764, 0.3044, 0.5412], ["O", 0.7679, 0.9177, 0.8848], ["O", 0.116, 0.1474, 0.1516], ["O", 0.3931, 0.8108, 0.0826], ["Al", 0.6796, 0.7031, 0.559], ["Al", 0.8514, 0.1853, 0.6066], ["O", 0.7147, 0.9914, 0.1273], ["O", 0.9396, 0.717, 0.8813], ["Al", 0.3029, 0.9065, 0.164], ["Ga", 0.3855, 0.0681, 0.9793], ["Ga", 0.9025, 0.6905, 0.7265], ["Ga", 0.6186, 0.6846, 0.7997], ["Ga", 0.9906, 0.4441, 0.5869], ["Ga", 0.1885, 0.5361, 0.3751], ["O", 0.8474, 0.555, 0.0495], ["O", 0.4906, 0.2028, 0.6976]]}, "run_times": ["r²SCAN and HSE06 on the channel's crystal in our DFT code (8 atoms): 8 s on 16 vCPUs (Intel Xeon).", "melt, quench and vibrations of the glass with PET-MAD, 6 runs (125 atoms): 2,563 to 3,198 s each on 4 vCPUs (AMD EPYC).", "r²SCAN relaxation of the glass in our DFT code, 6 runs (125 atoms): 83 to 258 s each on 16 vCPUs (AMD EPYC).", "levels of the glass in our DFT code, once with HSE06 and twice with dielectric-dependent PBE0, 6 runs (125 atoms): 264 to 330 s each on 16 vCPUs (AMD EPYC).", "melt and quench of the insulator on the channel with PET-MAD, 10 runs (295 atoms): 912 to 1,939 s each on 16 vCPUs (AMD EPYC, Intel Xeon).", "r²SCAN relaxation of the stack in our DFT code, 10 runs (391 atoms): 160 to 506 s each on 16 vCPUs (AMD EPYC, Intel Xeon)."]}